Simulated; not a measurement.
{"formula": "Cs2HgSn3S8", "space_group": "P2_12_12_1", "property": "relaxed structure and ground state", "method": {"name": "r²SCAN+D4", "program": "dft", "in_general": "The crystal is relaxed with density functional theory in a plane-wave PAW code, using r²SCAN+D4, with spin. That is r²SCAN, a meta-GGA functional, with the D4 correction for dispersion forces. DFT starts from a learned potential's guess (PET-MAD or PET-OMat) where that lies near the starting structure, and from the starting structure too where the guess goes far. A few collinear magnetic orders are tried wherever a moment survives, and the relaxation keeps the starting symmetry unless such an order lowers it. All this is at 0 K, for perfectly ordered crystals, without zero-point energy, spin–orbit coupling or a Hubbard U. D4 adds an attraction between pairs of atoms, whose strength goes by their elements, their numbers of neighbours and their estimated charges, and a term for triples. For many elements the pairs' strength can change abruptly with the number of neighbours, which put steps of up to 40 meV per atom in the energies of their measured crystals as we scaled the cells. Such steps turned up with Be, Na, Mg, K, Ca, Cr, Mn, Fe, Co, Ni, Rb, Sr, Tc, Ru, Pd, In, Sn, Cs, Ba, Eu, Re, Os, Tl and Pb, though seldom with some of them. Smaller ones, of up to about 7 meV per atom, also turned up with some of the other elements, most often Mo and W."}, "notes": ["The dispersion term of r²SCAN+D4 can change abruptly with an atom's number of neighbours. As we scaled measured crystals' cells, this put steps of up to 7 meV per atom in the energies of some with Sn, and of up to 5 meV per atom in the energies of some with Cs. We didn't check this crystal or its elements' references for such a step. One could make its cell and energy wrong."], "values": {"volume_Å3_per_atom": 30.86, "density_g_per_cm3": 4.15, "formation_energy_eV_per_atom": -0.743, "band_gap_eV": 2.1, "least_direct_gap_eV": 2.1, "magnetic_order": "none"}, "structure": {"cell": {"a": 7.724, "b": 12.414, "c": 18.023}, "sites": [["Cs", "4a", 0.2351, 0.1869, 0.1594], ["Cs", "4a", 0.2465, 0.1333, 0.5528], ["Hg", "4a", 0.0279, 0.9962, 0.3494], ["Sn", "4a", 0.0165, 0.4789, 0.6525], ["Sn", "4a", 0.2309, 0.4271, 0.9844], ["Sn", "4a", 0.2352, 0.4507, 0.3214], ["S", "4a", 0.0022, 0.0991, 0.7393], ["S", "4a", 0.0047, 0.6115, 0.5512], ["S", "4a", 0.0238, 0.8842, 0.2288], ["S", "4a", 0.0318, 0.8712, 0.4621], ["S", "4a", 0.2284, 0.8654, 0.8532], ["S", "4a", 0.2307, 0.626, 0.1585], ["S", "4a", 0.2358, 0.617, 0.949], ["S", "4a", 0.2409, 0.6404, 0.3583]], "relaxed_in": "r²SCAN+D4", "starting_structure": "a measured one from the Crystallography Open Database", "before_relaxation": {"space_group": "P2_12_12_1", "cell": {"a": 7.667, "b": 12.341, "c": 17.901}, "sites": [["Cs", "4a", 0.2379, 0.1837, 0.1593], ["Cs", "4a", 0.2458, 0.1368, 0.5541], ["Hg", "4a", 0.0301, 0.9951, 0.3503], ["Sn", "4a", 0.0148, 0.4811, 0.6516], ["Sn", "4a", 0.231, 0.4269, 0.9842], ["Sn", "4a", 0.2344, 0.4534, 0.3196], ["S", "4a", 0.0041, 0.0988, 0.7388], ["S", "4a", 0.0041, 0.6121, 0.5509], ["S", "4a", 0.0246, 0.8854, 0.2294], ["S", "4a", 0.0326, 0.871, 0.4628], ["S", "4a", 0.2288, 0.8666, 0.854], ["S", "4a", 0.231, 0.6222, 0.1593], ["S", "4a", 0.2383, 0.6161, 0.9473], ["S", "4a", 0.2402, 0.6425, 0.3586]]}}, "measured": ["Measured at an unlisted temperature: a = 7.667 Å, b = 12.341 Å and c = 17.901 Å (Morris et al., Chemistry of Materials, 2013; COD 4001814). The relaxed volume is 2.0% larger. In the measured cell, the relaxed fractional coordinates put every atom within 0.05 Å of its measured place."], "notes_on_the_results": {"notes": ["Relaxed Cs₂HgSn₃S₈: space group P2_12_12_1, 56 atoms in the primitive cell, 30.86 Å³ per atom, 4.15 g/cm³", "Neighbours: Cs1 has 11 S at 3.56 to 4.34 Å, 2 Sn at 4.34 and 4.39 Å and 2 Hg at 4.35 and 4.46 Å [1 more S at 4.93 Å]. Cs2 has 9 S at 3.55 to 4.09 Å. Hg has 4 S at 2.55 to 2.58 Å [HgS₄ tetrahedron, angles 99 to 116°]. Sn1, Sn2 and Sn3 have 4 S at 2.35 to 2.46 Å [SnS₄ tetrahedron, angles 94 to 118°]. S1, S2 and S7 have 2 Sn at 2.41 to 2.46 Å (85 to 102° apart) and 3 Cs at 3.62 to 4.34 Å. S3 has 1 Sn at 2.35 Å, 1 Hg at 2.58 Å (Sn–S–Hg 98°) and 3 Cs (1 at 3.64, 1 at 3.75 and 1 at 4.28 Å). S4 has 1 Sn at 2.35 Å, 1 Hg at 2.56 Å (Sn–S–Hg 98°) and 3 Cs (1 at 3.78, 1 at 4.00 and 1 at 4.05 Å). S5 has 1 Sn at 2.36 Å, 1 Hg at 2.55 Å (Sn–S–Hg 101°) and 2 Cs at 3.56 and 3.60 Å. S6 has 1 Sn at 2.35 Å, 1 Hg at 2.57 Å (Sn–S–Hg 107°) and 1 Cs at 3.55 Å. S8 has 2 Sn at 2.43 and 2.45 Å (86° apart) and 2 Cs at 3.73 and 4.10 Å. The shortest Sn–Sn distance is 3.32 Å and Hg–Sn 3.70 Å.", "Formation energy: −0.743 eV per atom, from bcc Cs (space group Im-3m), solid Hg (space group R-3m), grey Sn (space group Fd-3m) and orthorhombic S₈ (space group Fddd).", "Magnetism: no moments survive from a start with parallel spins.", "Band gap (r²SCAN+D4): 2.10 eV, direct, at Γ."]}, "run_times": {"this_calculation": ["The learned potential PET-MAD, first guess at the structure, which DFT may not use (56 atoms): 11 s on 4 vCPUs (Intel Xeon).", "r²SCAN+D4 single point, 2 runs (56 atoms): 46 s (6 k-points, spin-polarised) and 89 s (30 k-points) on 16 vCPUs (AMD EPYC).", "r²SCAN+D4 relaxation (56 atoms, 6 k-points, 6 steps): 70 s on 16 vCPUs (AMD EPYC).", "r²SCAN+D4 single point with band energies, 2 runs (56 atoms, 8 k-points): 41 s (bands at 10 k-points) and 97 s (bands at 27 k-points) on 16 vCPUs (AMD EPYC).", "Together these used 92 vCPU-minutes."]}}